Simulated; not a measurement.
{"material": "amorphous SiO₂/largely crystalline HfO₂ with an oxide layer of 75% Mg and 25% Sr", "family": "dipole layers between amorphous silica and largely crystalline hafnia", "design": {"dopant": "Sr", "codopant": "Mg", "share": 75}, "added_cations_1e14_per_cm2": {"Mg": 5.44, "Sr": 1.81}, "method": "Learned potentials made this structure. NEP89 quenched the two films, and PET-MAD relaxed them, and then, with every mass set to 25 u, melted the middle of the stack at 5000 K, held it at 3200 K for 4.5 ps, cooled it to 1400 K in 9 ps and then to 100 K, and relaxed it. r²SCAN at 500 eV (PAW, Γ point, dipole correction) then relaxed it for up to 12 steps, towards 0.12 eV/Å. Atoms tagged 0 stayed where the potentials put them, and those tagged 2 moved as one body. The undoped stacks' and crystalline oxides' values were calculated beforehand in the DFT code, with the same PAW files. A threshold shift is the vacuum step of a blank, which is the same stack with a layer of HfO₂, less this stack's.", "check_against_measurements": "This method missed its check: for six elements, differences between mean shifts were 0.32 V off, where 0.25 was allowed and predicting no change gives 0.44. That supports a large change's direction, and not its size. The other quantities are unchecked. Measured with Sr alone, in other stacks: the most negative of five caps of unknown dose (Kirsch et al., Applied Physics Letters, 2008), whose shifts were 0.25 to 0.6 V in size (Sivasubramani et al., VLSI Symposium 2007).", "limits": "There is no silicon channel, gate metal or fixed charge, and the layer was put at the interface by hand. The potentials have no explicit long-range electrostatics. PET-MAD's energies favour large dipoles more than r²SCAN's do, so it probably exaggerates differences between layers. The slab's free faces can set its gap. The melt's height is fixed by an assumed volume for each oxide, which the added thickness mostly repeats.", "note": "This is one small glass. Its step scatters from glass to glass by 0.6 to 1.2 V, depending on the layer, so only the mean of many is a prediction. A state's shares are as the DFT code divides it among the atoms, and another division would give other shares.", "zero_of_the_shifts": "The blank only adds HfO₂ to HfO₂, which should shift nothing, yet its vacuum step lies 0.26 ± 0.05 V from that of the stack with no layer, for an unknown cause. So the zero of these shifts is unsure by about that much, and those from the blank were mostly more negative than the measured ones.", "threshold_shift_of_all_cells_V": {"mean": -0.595, "standard_error": 0.08, "cells": 128, "mean_from_the_stack_with_no_layer": -0.33}, "r2SCAN": {"vacuum_step_hafnia_less_silica_eV": -1.221, "slab_gap_eV": 4.361, "highest_filled_state_shares": {"Si": 0.0, "O": 0.95, "Hf": 0.05, "Mg": 0.0, "Sr": 0.0}, "lowest_empty_state_shares": {"Si": 0.02, "O": 0.5, "Hf": 0.35, "Mg": 0.09, "Sr": 0.04}, "threshold_shift_V": -0.557, "largest_force_left_eV_per_angstrom": 0.118, "dopants": {"Mg": {"effective_coordination_number": 4.38, "oxygen_bond_angstrom": 2.034, "share_of_its_oxygens_on_Si": 0.71, "share_of_its_oxygens_on_Hf": 0.43}, "Sr": {"effective_coordination_number": 4.98, "oxygen_bond_angstrom": 2.585, "share_of_its_oxygens_on_Si": 0.82, "share_of_its_oxygens_on_Hf": 0.45}}, "Si_O_Si_bridges": 39, "oxygens_on_one_Si": 18, "O_O_bonds": 0}, "structure_from_the_learned_potentials": {"cell_angstrom": [10.5, 10.5, 28.0], "elements": "Si O O Si O O O O O O O O O O Si O O O O Si O Si O Si O O O Si O O Si O Si Si O O O O O Si O O Si Si Si Si Si O O O O O O Si Si O O O Si Si Si Si O O O O O O Si Si O O O O O Hf O O Hf Hf O O O Hf Hf O Hf O Hf O O Hf O O O O O O O O O O Hf Hf O Hf O Hf Hf Hf O O Hf O O O O O O O O Hf O O O O O O Hf O O Hf O Hf Hf O Hf O Hf Hf Hf O O O Mg O O O O O Mg Mg Sr Mg Mg O Sr O Mg O", "tags": "0110000011001011011111110101001001100110111010111110011011000011000001101222211212122212221112222212212111211111211122111211212112221111222121221111111111111111", "positions_angstrom": [[5.218, 5.362, 7.944], [2.364, 7.481, 15.791], [10.272, 2.08, 9.165], [4.324, 3.213, 6.055], [1.137, 1.319, 5.871], [6.629, 0.207, 6.073], [0.399, 10.289, 8.025], [4.559, 6.758, 7.385], [2.066, 2.896, 10.38], [3.502, 1.999, 12.388], [2.836, 3.386, 5.413], [2.194, 7.564, 6.601], [0.8, 8.4, 9.99], [7.838, 1.337, 8.191], [1.046, 3.097, 9.17], [9.057, 6.293, 9.922], [4.456, 1.588, 6.184], [8.946, 9.345, 9.696], [5.356, 8.808, 13.329], [0.686, 10.232, 12.616], [5.54, 5.391, 9.545], [4.192, 10.03, 9.352], [3.34, 0.771, 9.873], [5.747, 5.604, 11.174], [0.028, 6.51, 5.452], [0.767, 0.524, 14.06], [10.154, 7.907, 7.606], [8.239, 5.501, 13.013], [5.563, 3.87, 5.179], [4.366, 4.037, 7.478], [2.668, 1.57, 11.105], [4.326, 9.26, 6.232], [7.028, 4.199, 5.881], [9.374, 5.014, 9.077], [9.022, 6.906, 12.642], [3.38, 8.829, 8.597], [7.637, 2.713, 6.089], [6.254, 0.98, 14.637], [4.056, 2.782, 14.978], [1.472, 2.885, 6.15], [4.885, 9.417, 10.672], [7.304, 9.41, 11.577], [5.78, 8.761, 11.832], [0.607, 7.782, 6.283], [0.321, 4.146, 14.159], [0.201, 0.11, 6.404], [8.546, 10.277, 10.992], [3.286, 10.453, 14.879], [9.588, 10.192, 12.236], [7.161, 5.017, 11.868], [1.335, 8.792, 12.981], [1.792, 2.91, 7.741], [9.182, 0.542, 6.092], [2.328, 5.913, 15.469], [8.661, 2.154, 9.321], [9.522, 5.233, 7.502], [8.355, 3.741, 9.369], [4.49, 5.136, 11.984], [10.381, 8.952, 8.838], [7.81, 1.194, 6.589], [5.103, 0.162, 6.625], [3.623, 8.076, 7.172], [0.42, 4.575, 9.514], [8.257, 1.326, 10.678], [5.194, 0.178, 8.233], [0.514, 9.245, 5.568], [6.644, 5.122, 7.176], [0.252, 3.848, 5.676], [9.777, 5.136, 5.915], [5.561, 2.245, 15.318], [1.639, 3.528, 13.504], [8.309, 4.967, 5.193], [3.592, 1.833, 18.787], [5.288, 8.43, 20.996], [5.29, 5.711, 20.812], [1.792, 6.966, 22.394], [1.791, 5.712, 20.812], [6.939, 1.823, 18.9], [8.832, 5.969, 18.674], [5.286, 1.71, 22.385], [6.98, 9.788, 19.168], [3.537, 0.417, 22.75], [5.58, 9.799, 16.945], [7.038, 9.548, 21.282], [0.039, 4.303, 21.3], [1.786, 3.185, 21.003], [1.772, 9.239, 15.021], [7.035, 2.857, 22.819], [8.785, 1.71, 22.388], [8.788, 3.188, 21.007], [5.304, 1.996, 16.979], [3.56, 3.281, 17.419], [0.0, 1.777, 18.857], [7.038, 8.112, 22.816], [1.782, 0.462, 20.799], [8.792, 5.716, 20.818], [8.785, 0.463, 20.799], [1.79, 8.432, 20.996], [10.288, 8.611, 15.359], [0.036, 2.857, 22.821], [5.287, 0.459, 20.798], [8.616, 9.913, 17.159], [3.538, 4.3, 21.292], [1.834, 0.659, 18.632], [0.112, 4.572, 19.065], [5.319, 6.057, 18.649], [3.54, 8.114, 22.815], [1.969, 6.013, 18.776], [7.062, 3.35, 17.535], [10.422, 3.24, 17.441], [7.083, 7.131, 19.054], [10.302, 3.215, 15.361], [5.289, 6.964, 22.395], [2.12, 5.035, 16.895], [3.59, 7.054, 18.731], [5.254, 4.553, 17.26], [7.035, 0.416, 22.755], [3.542, 5.669, 22.767], [3.667, 5.421, 14.741], [0.23, 7.076, 18.503], [6.647, 3.462, 15.408], [3.539, 9.548, 21.278], [7.069, 4.609, 19.153], [3.429, 4.473, 19.117], [7.039, 5.669, 22.772], [0.807, 5.677, 14.697], [8.789, 8.435, 21.004], [10.446, 9.799, 19.155], [8.693, 0.732, 18.737], [5.289, 3.184, 21.0], [0.046, 5.67, 22.775], [1.785, 1.71, 22.387], [1.775, 2.328, 17.143], [5.209, 0.48, 18.604], [7.004, 8.479, 17.528], [8.749, 4.594, 17.247], [0.04, 9.55, 21.28], [0.034, 0.415, 22.755], [8.791, 6.967, 22.4], [10.289, 8.728, 17.388], [7.038, 4.302, 21.297], [3.497, 9.911, 19.144], [3.536, 2.858, 22.816], [0.043, 8.113, 22.814], [5.118, 9.885, 14.917], [7.582, 5.887, 14.45], [1.399, 9.958, 16.998], [8.687, 7.317, 16.995], [9.518, 4.427, 13.165], [8.712, 2.078, 17.118], [9.196, 7.04, 14.974], [2.541, 1.648, 14.142], [8.85, 1.106, 14.858], [5.766, 5.543, 15.413], [8.155, 7.552, 10.95], [6.159, 7.236, 11.259], [0.808, 6.658, 11.439], [1.401, 0.623, 11.505], [3.596, 3.969, 13.23], [5.822, 7.003, 16.821]]}, "structure_after_r2SCAN": {"cell_angstrom": [10.5, 10.5, 28.0], "elements": "Si O O Si O O O O O O O O O O Si O O O O Si O Si O Si O O O Si O O Si O Si Si O O O O O Si O O Si Si Si Si Si O O O O O O Si Si O O O Si Si Si Si O O O O O O Si Si O O O O O Hf O O Hf Hf O O O Hf Hf O Hf O Hf O O Hf O O O O O O O O O O Hf Hf O Hf O Hf Hf Hf O O Hf O O O O O O O O Hf O O O O O O Hf O O Hf O Hf Hf O Hf O Hf Hf Hf O O O Mg O O O O O Mg Mg Sr Mg Mg O Sr O Mg O", "tags": "0110000011001011011111110101001001100110111010111110011011000011000001101222211212122212221112222212212111211111211122111211212112221111222121221111111111111111", "positions_angstrom": [[5.218, 5.362, 7.944], [2.065, 7.378, 15.663], [10.247, 2.088, 9.141], [4.324, 3.213, 6.055], [1.137, 1.319, 5.871], [6.629, 0.207, 6.073], [0.399, 10.289, 8.025], [4.559, 6.758, 7.385], [2.022, 2.9, 10.37], [3.409, 1.905, 12.32], [2.836, 3.386, 5.413], [2.194, 7.564, 6.601], [0.754, 8.407, 10.02], [7.838, 1.337, 8.191], [1.018, 3.104, 9.151], [9.036, 6.294, 9.901], [4.456, 1.588, 6.184], [8.896, 9.34, 9.594], [5.355, 8.721, 13.284], [0.586, 10.159, 12.468], [5.469, 5.36, 9.522], [4.156, 10.053, 9.328], [3.259, 0.789, 9.763], [5.615, 5.589, 11.129], [0.028, 6.51, 5.452], [0.613, 0.452, 13.909], [10.154, 7.907, 7.606], [8.077, 5.425, 12.879], [5.563, 3.87, 5.179], [4.366, 4.037, 7.478], [2.579, 1.525, 11.024], [4.326, 9.26, 6.232], [7.028, 4.199, 5.881], [9.355, 5.008, 9.069], [8.854, 6.858, 12.572], [3.38, 8.829, 8.597], [7.637, 2.713, 6.089], [6.028, 0.942, 14.415], [3.8, 2.743, 14.827], [1.472, 2.885, 6.15], [4.766, 9.469, 10.699], [7.209, 9.379, 11.439], [5.701, 8.735, 11.769], [0.607, 7.782, 6.283], [0.114, 4.044, 13.934], [0.201, 0.11, 6.404], [8.464, 10.25, 10.885], [3.094, 10.383, 14.741], [9.49, 10.075, 12.122], [7.021, 4.963, 11.73], [1.253, 8.73, 12.845], [1.792, 2.91, 7.741], [9.182, 0.542, 6.092], [2.065, 5.825, 15.264], [8.641, 2.164, 9.318], [9.522, 5.233, 7.502], [8.33, 3.748, 9.361], [4.346, 5.13, 11.92], [10.381, 8.952, 8.838], [7.81, 1.194, 6.589], [5.103, 0.162, 6.625], [3.623, 8.076, 7.172], [0.397, 4.578, 9.506], [8.219, 1.325, 10.665], [5.194, 0.178, 8.233], [0.514, 9.245, 5.568], [6.644, 5.122, 7.176], [0.252, 3.848, 5.676], [9.777, 5.136, 5.915], [5.32, 2.192, 15.099], [1.432, 3.407, 13.304], [8.309, 4.967, 5.193], [3.342, 1.762, 18.537], [4.997, 8.346, 20.738], [4.998, 5.627, 20.554], [1.5, 6.882, 22.136], [1.499, 5.628, 20.554], [6.674, 1.753, 18.667], [8.566, 5.887, 18.423], [4.995, 1.626, 22.127], [6.717, 9.71, 18.92], [3.245, 0.333, 22.492], [5.334, 9.723, 16.73], [6.746, 9.464, 21.024], [-0.253, 4.219, 21.042], [1.494, 3.101, 20.745], [1.587, 9.168, 14.892], [6.743, 2.774, 22.562], [8.494, 1.626, 22.13], [8.496, 3.105, 20.749], [5.071, 1.91, 16.747], [3.298, 3.199, 17.163], [-0.272, 1.699, 18.619], [6.746, 8.028, 22.558], [1.49, 0.378, 20.541], [8.5, 5.633, 20.56], [8.493, 0.379, 20.541], [1.498, 8.348, 20.738], [10.054, 8.592, 15.119], [-0.256, 2.773, 22.563], [4.995, 0.376, 20.54], [8.344, 9.838, 16.89], [3.246, 4.216, 21.034], [1.581, 0.606, 18.397], [-0.173, 4.49, 18.821], [5.042, 5.978, 18.404], [3.248, 8.03, 22.557], [1.698, 5.931, 18.526], [6.804, 3.272, 17.3], [10.162, 3.156, 17.207], [6.812, 7.058, 18.818], [10.058, 3.13, 15.129], [4.997, 6.88, 22.137], [1.829, 4.914, 16.654], [3.313, 6.968, 18.492], [4.976, 4.473, 17.028], [6.743, 0.332, 22.497], [3.25, 5.585, 22.509], [3.411, 5.371, 14.537], [-0.043, 6.99, 18.257], [6.378, 3.425, 15.181], [3.247, 9.465, 21.02], [6.786, 4.538, 18.899], [3.134, 4.388, 18.868], [6.748, 5.585, 22.514], [0.599, 5.586, 14.435], [8.498, 8.351, 20.746], [10.13, 9.71, 18.905], [8.418, 0.649, 18.484], [4.997, 3.1, 20.743], [-0.245, 5.586, 22.517], [1.493, 1.626, 22.129], [1.514, 2.226, 16.897], [4.945, 0.406, 18.364], [6.743, 8.391, 17.293], [8.485, 4.513, 17.007], [-0.252, 9.467, 21.022], [-0.258, 0.332, 22.498], [8.5, 6.883, 22.142], [10.02, 8.651, 17.159], [6.746, 4.219, 21.039], [3.222, 9.84, 18.886], [3.244, 2.774, 22.558], [-0.249, 8.029, 22.556], [4.92, 9.851, 14.766], [7.386, 5.796, 14.294], [1.132, 9.893, 16.797], [8.429, 7.246, 16.75], [9.334, 4.339, 12.929], [8.45, 1.999, 16.876], [8.939, 7.05, 14.724], [2.329, 1.582, 14.02], [8.65, 0.946, 14.664], [5.522, 5.466, 15.191], [8.052, 7.532, 10.864], [6.037, 7.219, 11.174], [0.717, 6.624, 11.443], [1.297, 0.577, 11.375], [3.389, 3.894, 13.062], [5.556, 6.923, 16.587]]}, "run_times": ["melt and quench of 2 cells with the learned potential PET-MAD, 64 runs (160 atoms): 2,382 to 5,599 s each on 4 vCPUs (AMD EPYC, Intel Xeon).", "r²SCAN relaxation, 128 runs (160 atoms): 110 to 929 s each on 16 vCPUs (AMD EPYC, Intel Xeon).", "HSE06 single point, 4 runs (160 atoms): 426 to 671 s each on 16 vCPUs (AMD EPYC)."]}